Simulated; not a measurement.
{"formula": "Rb2KReO4", "space_group": "I-4", "property": "effective masses", "method": {"name": "r²SCAN without spin–orbit coupling or phonons, as the bare bands' conductivity masses, averaged over each edge's carriers at 300 K", "program": "The DFT code and BoltzTraP2 26.3.1", "known_error": "We have no test on bands as narrow as its holes', whose masses depend strongly on the functional, and whose real carriers often hop as small polarons, while in our tests the electrons' masses of 12 semiconductors were 8% off HSE06's."}, "notes": ["A carrier's mass is the harmonic mean over directions.", "The distance to the next band is the least at one k-point, among the states within 0.1 eV of the edge.", "Spin–orbit coupling on its heavy atoms can change the masses markedly.", "Coordinates of k are in the reciprocal axes of the conventional cell.", "The remaining notes are on the crystal's structure and ground state.", "The gap in r²SCAN is typically 20 to 30% too narrow, by our tests."], "structure": {"cell": {"a": 6.422, "c": 7.787}, "sites": [["Rb", "2a", 0, 0, 0], ["Rb", "2c", 0, 0.5, 0.25], ["K", "2b", 0, 0, 0.5], ["Re", "2d", 0, 0.5, 0.75], ["O", "8g", 0.182, 0.2948, 0.6923]], "relaxed_in": "r²SCAN", "starting_structure": "a calculated one from the Alexandria database"}, "values": {"electron_mass_mₑ": 2.9, "electron_masses_by_direction_mₑ": {"in the ab plane": 2.2, "along c": 10}, "electron_density_of_states_mass_mₑ": 4.5, "effective_density_of_conduction_states_at_300_K_per_cm3": 2.4e+20, "conduction_bottom_at": "zone-boundary point k = (0, 0, 1)", "distance_to_the_next_conduction_band_eV": 0.14, "hole_mass_mₑ": 6.9, "hole_masses_by_direction_mₑ": {"in the ab plane": 16, "along c": 3.2}, "hole_density_of_states_mass_mₑ": 13, "effective_density_of_valence_states_at_300_K_per_cm3": 1.2e+21, "valence_top_at": "zone-boundary point k = (0.5, 0.5, 0.5)", "distance_to_the_next_valence_band_eV": 1.64}, "ground_state": {"method": "r²SCAN", "program": "dft", "energy_above_hull_meV_per_atom": 10, "magnetic_order": "none"}, "run_times": {"this_property": ["r²SCAN single point with band energies, 2 runs (8 atoms, 4×4×4 k-mesh): 11 s (bands at 52 k-points) and 12 s (bands at 71 k-points) on 4 vCPUs (AMD EPYC).", "r²SCAN single point with band energies, 3 runs (8 atoms, 4×4×4 k-mesh): from 11 s (bands at 284 k-points) to 23 s (bands at 320 k-points) on 16 vCPUs (Intel Xeon), summing to 45 s.", "BoltzTraP2, band interpolation and Boltzmann transport (8 atoms, 4 bands, 371 irreducible k-points): 8 s on 4 vCPUs (Intel Xeon).", "Together these used 14 vCPU-minutes."]}}